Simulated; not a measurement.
{"formula": "ThOS", "space_group": "P4/nmm", "property": "the gap in a hybrid made for molecules, with unscreened exchange at long range", "method": {"name": "a long-range corrected hybrid, starting from the crystal as relaxed in r²SCAN", "program": "dft", "settings": {"hybrid": "LC-wPBE"}, "run_in": "LC-ωPBE", "as_run": ["The DFT code calculated the crystal as relaxed in r²SCAN, with no atom moved, in LC-ωPBE, which has no exact exchange at short range and 100% at long range, on PBE."], "in_general": "CAM-B3LYP (Yanai et al., 2004) and LC-ωPBE (Vydrov and Scuseria, 2006) lack a crystal's screening. Spin–orbit coupling and zero-point motion are left out. Allowing for those, in our tests CAM-B3LYP's gaps were 1 to 3 eV too wide in semiconductors and main-group oxides, and LC-ωPBE's 4 to 5, reaching 5 and 7 with partly filled d shells. CAM-B3LYP was within about 1 eV in alkali halides and alkaline-earth fluorides. The DFT code gives the levels and the moments. Our own scripts find the band edges, taking levels between the k-mesh's points from a like hybrid of shorter range."}, "notes": ["The DFT code calculated the crystal as relaxed in r²SCAN, with no atom moved, in LC-ωPBE, which has no exact exchange at short range and 100% at long range, on PBE."], "structure": {"origin_choice": 2, "cell": {"a": 3.977, "c": 6.772}, "sites": [["Th", "2c", 0.25, 0.25, 0.1995], ["O", "2a", 0.75, 0.25, 0], ["S", "2c", 0.25, 0.25, 0.6393]], "relaxed_in": "r²SCAN", "starting_structure": "a measured one from the Crystallography Open Database"}, "values": {"band_gap_by_LC-ωPBE_in_eV": 6.77}, "notes_on_the_results": {"notes": ["Band gap (LC-ωPBE): 6.77 eV, direct, at Γ. r²SCAN's own gap is 1.53 eV, and direct."]}, "run_times": {"this_calculation": ["LC-ωPBE single point (6 atoms, 108 k-points): 14 s on 16 vCPUs (AMD EPYC)."]}}